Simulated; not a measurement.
{"formula": "Zr2NbFe5B2", "space_group": "P4/mbm", "property": "orbital make-up of the electronic states", "method": {"name": "r²SCAN, with Löwdin's projections of the states", "program": "our DFT code", "known_error": "In our tests on 61 crystals, our DFT code and VASP agreed within 0.05 eV on a centre and 1 point on a share nine times in ten, but another choice of orbitals often changes a share by 10 to 60% of itself, and typically moves a centre by 0.1 eV, or by 0.3 for an early metal's d and 0.7 for a metal's p."}, "notes": ["Our DFT code projects the states on free atoms' orbitals, made orthogonal by Löwdin's method, and our own script averages over energy, so counts and shares are approximate.", "A shell's centre is the mean energy of the middle 80% of its filled states, over all its element's atoms, and its marks are the means around their 10% and 90% points. Its count includes its share of the bonds, so a formally empty shell has one too.", "Energies are from the Fermi level, and states are counted down to −12 eV, or −17 for Zr 4d, Nb 4d and B 2p. A shell may have gaps between its marks, so its centre is a mean and needn't be a level. Weight in a distant band can pull a mark far out, and the centre too.", "Densities of states are of both spins, and are converged to about 5%, except beside narrow peaks and in dips. Those at the Fermi level are averaged over about 0.1 eV, so beside a steep edge they take in its tail.", "The rest of the states lies in shells that aren't named, such as most elements' outer s, or in no orbital, as between the atoms. Most metals' empty p shells aren't projected on, so their neighbours' counts and shares take in part of that weight.", "The remaining notes are on the crystal's structure and ground state.", "r²SCAN puts the magnetic metals Cr, Fe and Co too low in energy beside many of their compounds, so one that has been made can seem unstable, most of all where that element is among its competing phases."], "structure": {"cell": {"a": 8.92, "c": 2.977}, "sites": [["Zr", "4g", 0.1747, 0.6747, 0], ["Nb", "2a", 0, 0, 0], ["Fe", "2c", 0, 0.5, 0.5], ["Fe", "8j", 0.0695, 0.2221, 0.5], ["B", "4g", 0.3806, 0.8806, 0]], "relaxed_in": "r²SCAN", "starting_structure": "a guess, made by putting other elements into a known structure and scaling its cell"}, "values": {"filled_shells": {"Zr 4d": {"electrons_per_atom": 3.1, "centre_eV": -2.46, "lower_mark_eV": -5.4, "upper_mark_eV": -0.7}, "Nb 4d": {"electrons_per_atom": 4.2, "centre_eV": -2.58, "lower_mark_eV": -4.1, "upper_mark_eV": -1.2}, "Fe 3d": {"electrons_per_atom": 6.9, "centre_eV": -1.67, "lower_mark_eV": -3.7, "upper_mark_eV": -0.4}, "B 2p": {"electrons_per_atom": 2.7, "centre_eV": -3.72, "lower_mark_eV": -5.7, "upper_mark_eV": -1.4}}, "states_at_the_fermi_level_per_eV_per_atom": 0.36, "mean_states_per_eV_per_atom_in_ranges_from_the_fermi_level": {"−1.5 to 0 eV": 1.44, "−0.3 to 0 eV": 0.74, "0 to 0.3 eV": 0.24, "0 to 1.5 eV": 0.59}, "shares_at_the_fermi_level_percent": {"Fe 3d": 68, "Zr 4d": 9, "B 2p": 5, "Nb 4d": 4, "the rest": 14}, "states_at_the_fermi_level_per_eV_per_atom_of_its_element": {"Zr 4d": 0.16, "Nb 4d": 0.16, "Fe 3d": 0.49, "B 2p": 0.092}}, "ground_state": {"method": "r²SCAN", "program": "our DFT code", "energy_above_hull_meV_per_atom": 217, "magnetic_order": "none"}, "notes_on_the_results": {"notes": ["Within 1.5 eV of the Fermi level the density of states, per eV and atom and averaged over about 0.1 eV, is highest (1.86) at −0.95 eV. Within 1.5 eV of the Fermi level it is lowest (0.12) at +0.45 eV."]}, "run_times": {"this_property": ["Our DFT code, r²SCAN single point with density of states (20 atoms, 192 k-points, 1,408-point k-mesh for the density of states): 30 s on 16 vCPUs (AMD EPYC)."]}}